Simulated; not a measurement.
{"formula": "MgHg2CdTe4", "space_group": "I-42m", "property": "point defect", "of": {"defect": "La on Hg's site"}, "method": {"name": "r²SCAN+rVV10 supercell at one k-point, searched from several starting structures in PBEsol, corrected for its size, and set against HSE06's band edges", "program": "VASP 6.6.1, with our DFT code for the band edges and the permittivity, and pydefect 0.10.1 for the correction", "known_error": "Twenty donors' levels were 0.15 eV from measured ones on average, but the seven deeper than 0.1 eV were 0.4 off and the worst 1.4; formation energies were 0.5 eV off for Schottky and Frenkel pairs, nearly all in halides, and a like calculation of neutral oxygen vacancies was 0.8 eV off."}, "notes": ["Charges from +1 to −1 were calculated, in a supercell of 48 atoms whose images lie 12.2 Å apart. There, at one mean-value k-point, away from Γ, VASP relaxed eleven defect structures with PBEsol, and then, with r²SCAN+rVV10, the best at each charge that the defect held. A relaxation stops, often at its first step in the second functional, once it is predicted to gain under 4 meV more in the first or 8 meV in the second, and that gain is counted. One that runs out of steps may have up to 50 meV left. The size correction (after Kumagai and Oba) uses a static permittivity of 13.0 to 15.5 by axis.", "Where La has a partly filled d or f shell, its levels are less sure, since r²SCAN misplaces such a shell.", "The remaining notes are on the crystal's structure and ground state.", "The ground state's two gaps alone don't show whether spin–orbit coupling has inverted the bands.", "Without spin–orbit coupling, a narrow gap in r²SCAN+rVV10 of a compound of Sb, Te, Hg or Tl can be too wide as well as too narrow.", "With spin–orbit coupling a gap in r²SCAN+rVV10 is usually too narrow, unless the bands are inverted, so it needn't be nearer the real one than the gap without."], "caution": "Some of these results are doubtful; see the notes after them.", "structure": {"cell": {"a": 6.513, "c": 12.954}, "sites": [["Mg", "2a", 0, 0, 0], ["Hg", "4d", 0, 0.5, 0.25], ["Cd", "2b", 0, 0, 0.5], ["Te", "8i", 0.2475, 0.2475, 0.1231]], "relaxed_in": "r²SCAN+rVV10", "starting_structure": "a calculated one from the Alexandria database"}, "values": {"host_band_gap_eV": 1.11, "stable_charges": [1, 0], "transition_levels": [{"charges": "+1/0", "above_valence_band_eV": 1.11, "below_conduction_band_eV": 0.01, "kind": "shallow donor"}], "formation_energy_with_fermi_level_at_valence_band_top_eV": {"+1": 0.78, "0": 1.89, "-1": 3.21}, "formation_energy_with_fermi_level_in_mid_gap_eV": 1.33, "growth_for_these_energies": {"favours_the_defect": "most", "chemical_potentials_from_elements_at_0_K_eV": {"La": -4.28, "Hg": 0.0}, "in_equilibrium_with": ["the phases into which the crystal would decompose, in its place", "elemental Hg", "solid HgTe from the Materials Project", "solid LaTe₂ from the Materials Project"]}}, "ground_state": {"method": "r²SCAN+rVV10", "program": "our DFT code", "energy_above_hull_meV_per_atom": 11, "magnetic_order": "none"}, "notes_on_the_results": {"notes": ["Aligned by the mean electrostatic potential, HSE06's valence-band top lies 0.22 eV below r²SCAN+rVV10's, and its conduction-band bottom 0.18 eV above r²SCAN+rVV10's, whose gap is 0.71 eV with the supercell's settings. These values leave out spin–orbit coupling, which narrows the ground state's gap by 0.24 eV. Unless it is said below, a deep level stays put while those edges move, so its depth changes by that edge's shift.", "The level (+1/0) is shallow: no deeper state of its electron was found by a search that began in PBEsol, and a hydrogen-like model with a calculated band mass of 0.093 free-electron masses binds it by under 0.01 eV. No negative state was found to be stable in the gap (though the crossing (+1/−1) lies only 0.10 eV inside the conduction band).", "At a charge of +1, it has 6 Te at 3.08 to 3.49 Å, 1 Hg at 3.40 Å, 1 Cd at 3.43 Å and 1 Mg at 3.51 Å, where Hg had 4 Te at 2.83 Å (of which 1 Te is now 4.60 Å away), and lies 2.3 Å off the site.", "At a charge of −1 it or the atoms near it can rearrange, but the best such structure that was found misses being stable by 0.21 eV where it comes nearest: it has 1 Hg at 3.03 Å, 6 Te at 3.12 to 3.65 Å, 1 Cd at 3.54 Å and 1 Mg at 3.63 Å, where Hg had 4 Te at 2.83 Å (of which 1 Te is now 5.03 Å away), and lies 2.7 Å off the site, and one Hg atom has moved 0.9 Å off its site.", "These energies put the crystal 11 meV per atom above its competing phases of other formulas, which is within the functional's error, so it is taken as level with them, which narrows the chemical potentials' range or fixes them.", "At a charge of +1 it has moved so far that it is really an interstitial beside a vacancy. Only the nearest neighbours are listed, so longer bonds may be left out."]}, "run_times": {"this_property": ["Our DFT code, r²SCAN single point, 2 runs (8 atoms): 9 s (32 k-points) and 15 s (147 k-points) on 4 vCPUs (AMD EPYC).", "Our DFT code, r²SCAN single point with band energies, 3 runs (8 atoms, 75 k-points): from 11 s (bands at 3 k-points) to 27 s (bands at 61 k-points) on 4 vCPUs (AMD EPYC), summing to 50 s.", "Our DFT code, HSE06 single point (8 atoms, 75 k-points): 44 s on 16 vCPUs (AMD EPYC).", "Our DFT code, r²SCAN DFPT Γ-point phonons, permittivity and Born charges with their ground state (8 atoms, 147 k-points, further k-points of its own for the field's response): 89 s on 16 vCPUs (AMD EPYC).", "pydefect, finite-size charge corrections, 15 runs: 2 to 4 s each on 4 vCPUs (Intel Xeon), summing to 39 s.", "Its runs, timed or not, include those on the perfect crystal, and any on an element, but not those behind its hull of competing phases."]}}